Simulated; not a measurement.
{"material": "amorphous Ta₀.₆P₀.₄O₂.₅ on Si", "family": "amorphous insulators on silicon, germanium and other cubic channels", "design": {"channel": "Si", "host": "Ta", "guest": "P", "share": 0.4, "nitrogen": 0}, "what": "one cell of amorphous Ta₀.₆P₀.₄O₂.₅", "formula": "Ta18O75P12", "method": "Quenched from the melt with the learned potential PET-MAD, which also gave the vibrations, and relaxed with its cell in r²SCAN (our DFT code). The gap with vibrations is from one snapshot, so its difference from the gap at rest is noisy. A gap is at Γ. It passes over one filled level for every 20 anions, and up to as many empty ones that are spread over fewer than ten atoms. The optical permittivity is from r²SCAN in VASP.", "check_against_measurements": {"summary": "This method failed its check, against internal photoemission from one group on 12 channels and photoemission from seven groups on silicon. Between channels, a change in the insulator's conduction edge over the channel's valence edge was 0.68 eV off (root mean square), where 0.5 was allowed and predicting no change gives 0.70. A change of insulator was 0.69 eV off for electrons, against 0.64, and 0.87 for holes, against 0.92. Without silica, both were about twice as far off as predicting no change. Against internal photoemission, the conduction edges of insulators other than silica lay 0.5 eV too low on silicon, on average, and 0.5 eV too high on germanium. Barriers for holes were 0.7 eV too high on average, and Al₂O₃'s and HfO₂'s on silicon 0.9 to 2.3 eV too high. Nine of the alloy channels weren't compared, SiGe among them. The channel's gap, which the barrier for electrons subtracts, is unchecked, as are the density, the permittivity and the bonds.", "properties": {}}, "caveats": ["By our own rule, a cell is partly crystallised if its cations' strongest Bragg peak is over half a perfect crystal's. Glassy ones have 0.15 to 0.4 of it, and some lie between.", "The hybrid's gaps of these glasses can miss those of real films by about 2 eV either way. Silica's is 9.9 eV against a measured 8.9 (Afanas'ev and Stesmans, 2000)."], "quench_ps": 13.8, "partly_crystallised": false, "density_g_cm3": 4.886, "optical_permittivity_zz": 3.13, "gap_ev": {"r2scan": 3.805, "hse06": 4.897, "dielectric_dependent_pbe0": 6.328, "dielectric_dependent_pbe0_with_vibrations": 6.272}, "cations": {"P": {"anions_around": 4.0, "median_bond_angstrom": 1.535}, "Ta": {"anions_around": 5.778, "median_bond_angstrom": 1.973}}, "largest_force_left_ev_angstrom": 0.033, "structure_from_learned_potential": {"lattice_angstrom": [[11.939, 0.0, 0.0], [0.0, 11.939, 0.0], [0.0, 0.0, 11.939]], "sites_fractional": [["Ta", 0.1193, 0.9911, 0.1279], ["O", 0.1629, 0.3438, 0.7557], ["Ta", 0.0344, 0.2775, 0.2071], ["O", 0.2558, 0.5976, 0.8289], ["P", 0.2376, 0.8776, 0.3531], ["O", 0.2861, 0.2364, 0.5671], ["O", 0.9809, 0.9167, 0.1272], ["Ta", 0.3935, 0.5707, 0.7534], ["O", 0.1403, 0.9268, 0.2886], ["O", 0.6769, 0.0773, 0.5931], ["Ta", 0.8515, 0.6415, 0.3214], ["O", 0.7576, 0.7444, 0.236], ["O", 0.4918, 0.1506, 0.9399], ["O", 0.5232, 0.5621, 0.6221], ["O", 0.5961, 0.0029, 0.7745], ["O", 0.123, 0.9928, 0.9699], ["O", 0.4551, 0.1167, 0.2452], ["P", 0.3637, 0.1404, 0.9025], ["O", 0.2616, 0.8847, 0.089], ["O", 0.0285, 0.2141, 0.3667], ["O", 0.2306, 0.4444, 0.9852], ["Ta", 0.7237, 0.3072, 0.7687], ["O", 0.7135, 0.746, 0.6469], ["P", 0.9032, 0.5023, 0.852], ["P", 0.9009, 0.2328, 0.3801], ["O", 0.6622, 0.8622, 0.473], ["Ta", 0.6077, 0.0402, 0.1887], ["O", 0.3818, 0.3509, 0.4263], ["O", 0.8314, 0.9054, 0.5659], ["O", 0.2025, 0.8861, 0.747], ["O", 0.8157, 0.718, 0.4644], ["O", 0.9595, 0.7557, 0.277], ["O", 0.8681, 0.2415, 0.255], ["O", 0.0279, 0.5294, 0.8597], ["P", 0.3699, 0.2277, 0.4691], ["O", 0.7518, 0.5415, 0.5897], ["O", 0.0409, 0.563, 0.0731], ["Ta", 0.7389, 0.4266, 0.4904], ["P", 0.5527, 0.6723, 0.9051], ["O", 0.3296, 0.6885, 0.6472], ["O", 0.8728, 0.3443, 0.4369], ["O", 0.2421, 0.6378, 0.0888], ["P", 0.5612, 0.2435, 0.006], ["P", 0.649, 0.0997, 0.7219], ["O", 0.3353, 0.467, 0.6137], ["Ta", 0.1586, 0.5976, 0.9566], ["O", 0.6493, 0.2947, 0.9338], ["O", 0.5495, 0.7691, 0.9876], ["Ta", 0.6754, 0.5996, 0.7208], ["O", 0.1285, 0.7545, 0.9303], ["O", 0.1377, 0.4501, 0.4801], ["O", 0.299, 0.2123, 0.9865], ["O", 0.7494, 0.523, 0.3655], ["O", 0.4286, 0.7089, 0.1735], ["Ta", 0.86, 0.8682, 0.2229], ["O", 0.091, 0.7106, 0.6205], ["O", 0.6745, 0.6355, 0.8907], ["O", 0.341, 0.9644, 0.3379], ["O", 0.294, 0.1694, 0.3707], ["O", 0.5259, 0.693, 0.7749], ["Ta", 0.2964, 0.3249, 0.7066], ["O", 0.3355, 0.0182, 0.9057], ["O", 0.5012, 0.9392, 0.1281], ["O", 0.2753, 0.7659, 0.3123], ["Ta", 0.3102, 0.6109, 0.2373], ["P", 0.9335, 0.4967, 0.0868], ["O", 0.1746, 0.5721, 0.3104], ["O", 0.3541, 0.7988, 0.9212], ["O", 0.2563, 0.0831, 0.1863], ["O", 0.9605, 0.3695, 0.0909], ["O", 0.7341, 0.9625, 0.1484], ["Ta", 0.2202, 0.8825, 0.904], ["O", 0.05, 0.4149, 0.2871], ["P", 0.0879, 0.4996, 0.3803], ["P", 0.7568, 0.802, 0.5406], ["O", 0.8399, 0.5845, 0.7795], ["Ta", 0.7427, 0.0118, 0.4658], ["O", 0.5849, 0.407, 0.4713], ["Ta", 0.4456, 0.4855, 0.4954], ["O", 0.7639, 0.1445, 0.7738], ["O", 0.8678, 0.539, 0.1849], ["O", 0.5875, 0.2167, 0.7239], ["Ta", 0.4113, 0.822, 0.0712], ["O", 0.2177, 0.8746, 0.48], ["O", 0.8689, 0.3812, 0.8235], ["Ta", 0.307, 0.3546, 0.0786], ["O", 0.6202, 0.1748, 0.1002], ["O", 0.1913, 0.3005, 0.1668], ["O", 0.0491, 0.1316, 0.1429], ["O", 0.4735, 0.1656, 0.4871], ["O", 0.3505, 0.1882, 0.786], ["O", 0.4763, 0.324, 0.0571], ["O", 0.7575, 0.3223, 0.6193], ["P", 0.3391, 0.0854, 0.2808], ["O", 0.4629, 0.5824, 0.923], ["O", 0.3519, 0.467, 0.184], ["Ta", 0.2125, 0.7872, 0.6212], ["O", 0.6454, 0.0478, 0.3408], ["O", 0.4043, 0.5796, 0.3802], ["O", 0.8425, 0.1425, 0.4488], ["O", 0.9818, 0.5717, 0.3961], ["O", 0.6481, 0.4506, 0.7674], ["O", 0.8495, 0.9522, 0.3487], ["O", 0.8588, 0.5152, 0.98], ["O", 0.394, 0.4186, 0.8006]]}, "structure_after_r2scan": {"lattice_angstrom": [[11.382, -0.104, -0.442], [-0.104, 12.066, -0.174], [-0.442, -0.174, 11.969]], "sites_fractional": [["Ta", 0.1069, 0.9891, 0.1184], ["O", 0.1424, 0.3332, 0.74], ["Ta", 0.0478, 0.2769, 0.228], ["O", 0.25, 0.5916, 0.8292], ["P", 0.2568, 0.8786, 0.3379], ["O", 0.278, 0.2359, 0.5594], ["O", 0.9661, 0.9085, 0.1271], ["Ta", 0.3887, 0.5582, 0.7611], ["O", 0.1462, 0.9241, 0.28], ["O", 0.6773, 0.072, 0.5911], ["Ta", 0.8623, 0.638, 0.3343], ["O", 0.7567, 0.7306, 0.246], ["O", 0.4828, 0.1424, 0.9386], ["O", 0.512, 0.5674, 0.6241], ["O", 0.6136, 0.9929, 0.7715], ["O", 0.0897, 0.9887, 0.9602], ["O", 0.4605, 0.1313, 0.2463], ["P", 0.3465, 0.1359, 0.8986], ["O", 0.2364, 0.8821, 0.074], ["O", 0.034, 0.2214, 0.3857], ["O", 0.2264, 0.4494, 0.9925], ["Ta", 0.6969, 0.3089, 0.7666], ["O", 0.718, 0.7465, 0.6508], ["P", 0.8971, 0.4899, 0.8584], ["P", 0.9002, 0.242, 0.3916], ["O", 0.6637, 0.8528, 0.4716], ["Ta", 0.5975, 0.0291, 0.1874], ["O", 0.3547, 0.36, 0.4224], ["O", 0.8408, 0.9042, 0.5758], ["O", 0.1891, 0.8757, 0.7356], ["O", 0.8267, 0.7135, 0.4771], ["O", 0.9704, 0.7566, 0.293], ["O", 0.8697, 0.2632, 0.2658], ["O", 0.0285, 0.5125, 0.8645], ["P", 0.3611, 0.2395, 0.4641], ["O", 0.7418, 0.542, 0.5949], ["O", 0.0487, 0.5709, 0.0762], ["Ta", 0.7224, 0.4288, 0.4928], ["P", 0.5565, 0.6816, 0.9109], ["O", 0.3161, 0.673, 0.651], ["O", 0.8705, 0.3436, 0.4613], ["O", 0.2694, 0.6616, 0.0738], ["P", 0.5638, 0.2325, 0.0093], ["P", 0.6553, 0.0927, 0.7199], ["O", 0.3328, 0.4525, 0.6293], ["Ta", 0.1576, 0.6012, 0.9537], ["O", 0.6464, 0.2866, 0.9351], ["O", 0.5435, 0.7786, 0.9905], ["Ta", 0.6696, 0.6064, 0.7244], ["O", 0.1059, 0.747, 0.9158], ["O", 0.2249, 0.5314, 0.465], ["O", 0.286, 0.2163, 0.9752], ["O", 0.7619, 0.517, 0.371], ["O", 0.4683, 0.6958, 0.1672], ["Ta", 0.8588, 0.858, 0.2327], ["O", 0.0754, 0.7146, 0.5864], ["O", 0.6852, 0.6559, 0.8955], ["O", 0.353, 0.9797, 0.3447], ["O", 0.2854, 0.174, 0.3596], ["O", 0.5183, 0.6924, 0.7796], ["Ta", 0.2851, 0.3143, 0.7092], ["O", 0.3102, 0.0173, 0.9056], ["O", 0.4742, 0.9334, 0.1339], ["O", 0.313, 0.7884, 0.2711], ["Ta", 0.3494, 0.6148, 0.2322], ["P", 0.9431, 0.4979, 0.0962], ["O", 0.1847, 0.5963, 0.2735], ["O", 0.3382, 0.8008, 0.916], ["O", 0.2593, 0.0748, 0.1747], ["O", 0.9773, 0.3757, 0.1125], ["O", 0.723, 0.9451, 0.1549], ["Ta", 0.1942, 0.8813, 0.8949], ["O", 0.1045, 0.4104, 0.3179], ["P", 0.1332, 0.5281, 0.367], ["P", 0.7629, 0.7992, 0.5466], ["O", 0.8373, 0.5776, 0.7886], ["Ta", 0.7478, 0.0062, 0.4678], ["O", 0.56, 0.4324, 0.461], ["Ta", 0.4125, 0.4998, 0.4961], ["O", 0.7696, 0.1557, 0.7716], ["O", 0.8779, 0.5432, 0.1906], ["O", 0.5718, 0.198, 0.7229], ["Ta", 0.3889, 0.8019, 0.0718], ["O", 0.2443, 0.8479, 0.4594], ["O", 0.8586, 0.3722, 0.8218], ["Ta", 0.3106, 0.3539, 0.0764], ["O", 0.6286, 0.1599, 0.0981], ["O", 0.2027, 0.2967, 0.1676], ["O", 0.0435, 0.1325, 0.1601], ["O", 0.4774, 0.1917, 0.4834], ["O", 0.3324, 0.1731, 0.7788], ["O", 0.4831, 0.3132, 0.0645], ["O", 0.7197, 0.3253, 0.6168], ["P", 0.3425, 0.0911, 0.2769], ["O", 0.4724, 0.5831, 0.9275], ["O", 0.3723, 0.4692, 0.1822], ["Ta", 0.2099, 0.7802, 0.6066], ["O", 0.6366, 0.0276, 0.343], ["O", 0.4181, 0.6041, 0.3809], ["O", 0.8375, 0.1435, 0.4406], ["O", 0.014, 0.5725, 0.3961], ["O", 0.6349, 0.4587, 0.7744], ["O", 0.857, 0.9465, 0.3581], ["O", 0.8583, 0.5, 0.9854], ["O", 0.3825, 0.4085, 0.818]]}, "run_times": ["r²SCAN and HSE06 on the channel's crystal in our DFT code (8 atoms): 26 s on 16 vCPUs (Intel Xeon).", "melt, quench and vibrations of the glass with PET-MAD, 6 runs (105 atoms): 2,458 to 2,575 s each on 4 vCPUs (AMD EPYC).", "r²SCAN relaxation of the glass in our DFT code, 6 runs (105 atoms): 384 to 1,016 s each on 16 vCPUs (AMD EPYC, Intel Xeon).", "levels of the glass in our DFT code, once with HSE06 and twice with dielectric-dependent PBE0, 6 runs (105 atoms): 274 to 601 s each on 16 vCPUs (AMD EPYC, Intel Xeon).", "melt and quench of the insulator on the channel with PET-MAD, 10 runs (216 atoms): 609 to 1,135 s each on 16 vCPUs (AMD EPYC, Intel Xeon).", "r²SCAN relaxation of the stack in our DFT code, 10 runs (216 atoms): 138 to 379 s each on 16 vCPUs (AMD EPYC, Intel Xeon)."]}